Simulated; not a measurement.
{"formula": "Mg3Zn5Ga2", "space_group": "C2/c", "property": "Bader charges", "method": {"name": "r²SCAN, with Bader's analysis of the density", "program": "our DFT code", "known_error": "In our tests on over 100 crystals, our DFT code's and VASP's mean charges of an element differed by 0.01 e in the median, and by about 0.3 e at most, in perchlorates, where our DFT code's match a calculation with all the electrons."}, "notes": ["Sites are numbered by element in the order of the structure's list, and are given only where an element's atoms differ by 0.05 e or more.", "A Bader charge is not an oxidation state: in a salt it's usually smaller, and in an alloy it also counts how the atoms share the space.", "Our own script averages the atoms' charges, and gives any maximum of the density on a bond between two like atoms of a non-metal or metalloid to those atoms.", "Electrons between the atoms, as in an electride, count as an atom's unless the density has a maximum there.", "The remaining notes are on the crystal's structure and ground state.", "The crystal's structure is within 0.1 Å of space group Ibam."], "structure": {"cell": {"a": 8.395, "b": 19.598, "c": 5.62, "beta": 131.87}, "sites": [["Mg", "4e", 0, 0.0001, 0.25], ["Mg", "8f", 0.1562, 0.2726, 0.1563], ["Zn", "4e", 0, 0.1559, 0.25], ["Zn", "4e", 0, 0.5002, 0.25], ["Zn", "4e", 0, 0.8442, 0.25], ["Zn", "8f", 0.2237, 0.4137, 0.2245], ["Ga", "8f", 0.1664, 0.3766, 0.6671]], "relaxed_in": "r²SCAN", "starting_structure": "a calculated one from the Alexandria database"}, "values": {"mean_charges_e": {"Mg": 1.47, "Zn": -0.71, "Ga": -0.42}, "charges_of_unlike_sites_e": {"Zn1": -1.02, "Zn2": -0.02, "Zn3": -1.01, "Zn4": -0.76}, "mean_basin_volumes_Å3": {"Mg": 7.5, "Zn": 21.1, "Ga": 22.1}}, "ground_state": {"method": "r²SCAN", "program": "our DFT code", "energy_above_hull_meV_per_atom": 131, "magnetic_order": "none"}, "run_times": {"this_property": ["Our DFT code, r²SCAN single point with Bader charges (20 atoms, 270 k-points): 54 s on 16 vCPUs (Intel Xeon)."]}}